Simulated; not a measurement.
{"material": "RuO₂ on Si(111)", "family": "metallic compounds on silicon and germanium", "design": {"semiconductor": "Si", "face": "(111)", "contact": "RuO2"}, "name": "RuO₂ on Si(111)", "semiconductor": "Si", "semiconductor_face": "(111)", "contact": "RuO2", "contact_structure": "rutile type", "contact_space_group": "P4_2/mnm", "spin": "none, so any magnetic order is left out", "terminating_element": null, "segregated_element": null, "method": "Periodic cells of alternating semiconductor and contact, each with two interfaces and its own orientation of the contact, which takes the strain. The learned potential PET-MAD chose each cell's endings and arrangement. Our DFT code then relaxed all but the semiconductor's middle in r²SCAN (PAW, 480 eV). A barrier joins r²SCAN's Fermi level to the bulk's HSE06 band edges through the electrostatic potential in that middle, with spin–orbit coupling in the valence edge. It and the interface energy are means of the cell's two interfaces. The interface energy is against the bulk semiconductor and the strained contact, whose strain energy is the learned potential's, at the chemical potentials given, which are in the middle of any range that is left free, and against the pure element for any added atoms. That with no reservoir has each cell at the potentials that favour it least, of those that the two crystals allow. A relaxation has settled once its forces are under 0.12 eV/Å and the next step promises under 0.03 eV, or once they are under 0.35 eV/Å and two steps have gained under 0.03 eV.", "check_against_measurements": {"summary": "This method failed its comparison with measurements on such contacts. Against published barriers of 12 compound contacts on Si and Ge, half of them sputtered nitrides and most with one reading, it was 0.30 eV off (root mean square). The difference between two contacts was 0.36 eV off, which is worse than the 0.26 eV of predicting none, and had the right sign in only 7 of 18 pairs that differ by 0.2 eV or more. Three of the nitrides, including the worst miss, had an amorphous layer at the interface, which the calculation lacks, but it fails without them too. SiGe and interface energies are unchecked. So these values are this method's, and aren't known to be a real contact's.", "properties": {}}, "notes": ["every interface is clean and at 0 K; the search lets the outer 3 to 4 Å of each crystal mix, which for a reactive metal can take up most or all of the contact, as that may be only 11 Å thick", "the search is short and can miss the lowest arrangement, and the barriers have no image lowering or band bending", "the k-mesh is shifted to leave out the zone's centre, so states at a band's very edge aren't sampled; a negative barrier means that the Fermi level lies in the band, and its size is rough", "VASP supplied the band edges' small steps from the k-mesh to the true extrema, and the spin–orbit shift"], "caution": "Some of these results are doubtful; see the notes after them.", "electron_barrier_eV": 0.32, "hole_barrier_eV": 0.8, "hse06_band_gap_eV": 1.12, "interface_energy_J_per_m2": -5.35, "interface_energy_with_no_reservoir_J_per_m2": -3.76, "values_are": "means over the cells", "cells_without_a_result": 0, "barrier_standard_error_eV": 0.1, "barrier_standard_error_is": "from the 0.14 eV by which such a contact's cells usually scatter", "chemical_potentials_against_the_elements_eV": {"Si": 0.0, "Ru": -1.77, "O": -0.89}, "cells": [{"contact_face": "(101)", "contact_strains_percent": [-1.6, -6.7], "area_angstrom2": 89.7, "formula": "O84Ru32Si112", "electron_barrier_eV": 0.39, "hole_barrier_eV": 0.73, "interface_energy_J_per_m2": -5.44, "k_mesh": [4, 4, 1], "largest_force_eV_per_angstrom": 0.139, "relaxation_settled": true, "thickest_mixed_layer_angstrom": 1.7, "contact_atoms": 116, "contact_atoms_over_3.6_angstrom_from_the_semiconductors": 50, "structure_from_the_learned_potential": {"lattice_angstrom": [[-1.923, 9.993, 0.0], [-7.693, -6.662, 0.0], [-1.517, -7.032, 37.089]], "species": ["O", "O", "O", "O", "O", "O", "O", "O", "Ru", "Ru", "Ru", "Ru", "Ru", "Ru", "Ru", "Ru", "O", "O", "O", "O", "O", "O", "O", "O", "O", "O", "O", "O", "O", "O", "O", "O", "Si", "Si", "Si", "Si", "Si", "Si", "Si", "O", "O", "Si", "Si", "Si", "Si", "Si", "Si", "Si", "Si", "Si", "Si", "Si", "Si", "Si", "Si", "Si", "Si", "Si", "Si", "Si", "Si", "Si", "Si", "Si", "Si", "Si", "Si", "Si", "Si", "Si", "Si", "Si", "Si", "Si", "Si", "Si", "Si", "Si", "Si", "Si", "Si", "Si", "Si", "Si", "Si", "Si", "Si", "Si", "Si", "Si", "Si", "Si", "Si", "Si", "Si", "Si", "Si", "Si", "Si", "Si", "Si", "Si", "Si", "Si", "Si", "Si", "Si", "Si", "Si", "Si", "Si", "Si", "Si", "Si", "Si", "Si", "Si", "Si", "Si", "Si", "Si", "Si", "Si", "Si", "Si", "Si", "Si", "Si", "Si", "Si", "Si", "Si", "Si", "Si", "Si", "Si", "Si", "Si", "Si", "O", "O", "Si", "Si", "Si", "Si", "Si", "O", "O", "O", "Si", "O", "O", "Si", "O", "O", "O", "O", "O", "O", "O", "O", "O", "O", "O", "Ru", "Ru", "Ru", "Ru", "Ru", "Ru", "Ru", "Ru", "O", "O", "O", "O", "O", "O", "O", "O", "O", "O", "O", "O", "O", "O", "O", "O", "Ru", "Ru", "Ru", "Ru", "Ru", "Ru", "Ru", "Ru", "O", "O", "O", "O", "O", "O", "O", "O", "O", "O", "O", "O", "O", "O", "O", "O", "Ru", "Ru", "Ru", "Ru", "Ru", "Ru", "Ru", "Ru", "O", "O", "O", "O", "O", "O", "O", "O"], "cartesian_positions_angstrom": [[-5.835, 2.53, -17.018], [-1.479, 3.409, -17.038], [-6.807, 4.95, -17.012], [-2.496, 5.788, -17.018], [-1.461, 0.809, -16.989], [-5.786, -0.049, -16.996], [-2.471, 8.349, -16.958], [-4.826, -2.429, -16.956], [-0.978, 5.034, -16.229], [-5.973, -3.72, -16.186], [-2.561, 2.148, -16.176], [-5.348, 4.151, -16.157], [-3.618, 7.088, -16.156], [-6.892, 1.24, -16.151], [-9.603, 3.327, -16.136], [-4.275, -0.767, -16.133], [-7.14, -2.382, -15.213], [-3.63, 0.853, -15.142], [-7.118, -4.976, -15.149], [-2.745, -1.501, -15.083], [-3.974, 3.235, -15.105], [-8.084, 2.524, -15.068], [-8.053, -0.015, -15.074], [-4.825, 5.833, -15.025], [-2.044, 4.886, -14.539], [-5.09, -0.791, -14.334], [-2.738, 7.456, -14.264], [-1.865, 2.355, -14.236], [-5.891, 1.667, -14.139], [-5.24, -3.406, -14.122], [-6.377, 4.134, -14.091], [-0.767, 0.017, -14.089], [-4.213, 1.962, -14.08], [-6.078, -1.96, -14.067], [-1.59, 6.313, -14.07], [-0.484, 1.683, -13.888], [-1.757, -1.253, -13.814], [-5.851, 5.669, -13.775], [-7.132, 2.692, -13.766], [-6.714, -1.668, -12.629], [-1.339, 6.406, -12.509], [-3.878, 2.196, -11.677], [-7.691, -4.504, -11.562], [-1.995, -1.149, -11.461], [-7.662, 2.302, -11.441], [-5.688, 5.611, -11.409], [-5.992, -1.236, -11.192], [-1.806, 5.696, -11.099], [-1.922, 3.322, -10.805], [-3.946, -0.02, -10.781], [-5.71, 3.361, -10.683], [-0.044, -0.014, -10.68], [-5.776, -3.459, -10.54], [-3.845, 6.698, -10.523], [-7.636, 0.143, -10.299], [-1.929, 3.32, -8.376], [-3.851, -0.002, -8.359], [-1.928, 9.986, -8.297], [-5.735, 3.339, -8.296], [-5.775, -3.395, -8.201], [-3.86, 6.675, -8.189], [-7.646, 0.055, -8.029], [-1.929, 1.11, -7.508], [-3.823, 4.434, -7.475], [-7.705, -2.243, -7.473], [-3.869, -2.206, -7.466], [-7.684, 4.389, -7.458], [-5.695, 1.146, -7.432], [-1.938, 7.797, -7.427], [-7.693, -2.221, -5.104], [-1.923, 7.773, -5.104], [-5.77, 1.11, -5.104], [-7.693, 4.442, -5.104], [-1.923, 1.11, -5.104], [-3.846, 4.442, -5.104], [-3.846, -2.221, -5.104], [-5.77, -1.11, -4.318], [-7.693, 2.221, -4.318], [-3.846, 2.221, -4.318], [-5.77, 5.552, -4.318], [-7.693, -4.442, -4.318], [-1.923, 5.552, -4.318], [-1.923, -1.11, -4.318], [-5.77, -1.11, -1.963], [-7.693, 2.221, -1.963], [-3.846, 2.221, -1.963], [-5.77, 5.552, -1.963], [-7.693, -4.442, -1.963], [-1.923, 5.552, -1.963], [-1.923, -1.11, -1.963], [-3.846, 0.0, -1.178], [-5.77, 3.331, -1.178], [-1.923, 3.331, -1.178], [-3.846, 6.662, -1.178], [-5.77, -3.331, -1.178], [-7.693, 0.0, -1.178], [-1.923, 9.993, -1.178], [-3.846, 0.0, 1.178], [-5.77, 3.331, 1.178], [-1.923, 3.331, 1.178], [-3.846, 6.662, 1.178], [-5.77, -3.331, 1.178], [-7.693, 0.0, 1.178], [-1.923, 9.993, 1.178], [-1.923, 1.11, 1.963], [-3.846, 4.442, 1.963], [-7.693, -2.221, 1.963], [-1.923, 7.773, 1.963], [-3.846, -2.221, 1.963], [-5.77, 1.11, 1.963], [-7.693, 4.442, 1.963], [-1.923, 1.11, 4.318], [-3.846, 4.442, 4.318], [-7.693, -2.221, 4.318], [-1.923, 7.773, 4.318], [-3.846, -2.221, 4.318], [-5.77, 1.11, 4.318], [-7.693, 4.442, 4.318], [-7.693, -4.442, 5.104], [-1.923, 5.552, 5.104], [-5.77, -1.11, 5.104], [-7.693, 2.221, 5.104], [-1.923, -1.11, 5.104], [-3.846, 2.221, 5.104], [-5.77, 5.552, 5.104], [-7.684, -4.585, 7.401], [-1.951, -1.2, 7.461], [-1.93, 5.67, 7.448], [-5.802, 5.526, 7.457], [-3.776, 2.293, 7.471], [-5.849, -1.15, 7.509], [-7.664, 2.21, 7.508], [-3.869, 0.025, 8.065], [-1.724, 3.453, 8.085], [-5.838, -3.443, 8.255], [-5.72, 3.346, 8.294], [-3.935, 6.586, 8.346], [-1.968, 9.858, 8.354], [-7.696, 0.051, 8.418], [-0.966, 3.851, 9.51], [-3.861, 0.208, 9.681], [-6.046, -3.902, 10.562], [-6.012, 3.505, 10.638], [-0.564, -0.486, 10.695], [-3.745, 6.524, 10.743], [-7.293, 0.542, 10.777], [-6.954, 2.207, 10.962], [-7.028, 4.792, 10.978], [-3.313, 8.126, 11.031], [-1.164, 3.555, 11.068], [-2.513, 5.615, 11.118], [-1.775, 0.576, 11.129], [-3.41, 0.342, 11.181], [-2.59, 2.958, 11.264], [-6.008, -0.197, 11.273], [-5.632, -2.657, 11.422], [-7.564, -4.252, 11.362], [-4.997, 3.787, 11.872], [-4.878, 6.453, 11.945], [-9.207, 3.125, 11.966], [-8.401, 0.606, 11.996], [-3.759, -0.969, 12.083], [-4.163, 1.402, 12.132], [-8.272, -2.057, 12.154], [-3.487, 3.04, 13.029], [-6.059, 5.154, 12.998], [-0.811, 1.04, 13.03], [-1.77, 5.935, 13.019], [-7.743, 2.241, 13.025], [-6.724, -2.844, 13.083], [-2.357, -1.905, 13.063], [-5.22, 0.043, 13.116], [-2.9, 4.674, 13.834], [-7.167, 3.872, 13.846], [-1.977, 2.29, 13.889], [-2.825, 7.263, 13.88], [-5.208, -3.566, 13.896], [-6.313, 1.385, 13.91], [-1.824, -0.282, 13.924], [-6.247, -1.249, 13.958], [-4.341, 0.392, 14.838], [-5.247, 5.438, 14.756], [-8.641, -0.431, 14.795], [-7.672, -5.363, 14.784], [-4.333, 3.023, 14.798], [-3.262, -1.959, 14.794], [-8.591, 2.218, 14.783], [-7.66, -2.843, 14.832], [-5.448, 1.755, 15.68], [-4.427, -3.221, 15.652], [-2.029, 7.603, 15.649], [-1.131, 2.598, 15.68], [-8.053, 3.882, 15.635], [-7.138, -1.186, 15.698], [-2.768, -0.296, 15.685], [-3.748, 4.682, 15.641], [-6.541, 3.119, 16.519], [-5.582, -1.906, 16.522], [-1.22, -1.036, 16.508], [-2.238, 3.94, 16.526], [-6.584, 0.49, 16.535], [-5.586, -4.465, 16.511], [-3.187, 6.351, 16.495], [-2.261, 1.346, 16.559], [-4.635, 2.064, 17.464], [-3.662, -2.91, 17.452], [-8.94, 1.259, 17.445], [-8.012, -3.762, 17.459], [-4.584, 4.688, 17.441], [-3.637, -0.342, 17.462], [-8.898, 3.859, 17.431], [-7.982, -1.159, 17.482], [-5.73, 3.433, 18.305], [-4.807, -1.582, 18.312], [-2.35, 9.268, 18.294], [-1.44, 4.241, 18.318], [-6.456, -4.484, 18.3], [-7.428, 0.518, 18.325], [-3.111, 1.317, 18.345], [-4.04, 6.358, 18.282], [-6.83, 4.792, 19.156], [-5.919, -0.246, 19.178], [-1.564, 0.584, 19.2], [-2.52, 5.611, 19.158], [-6.863, 2.179, 19.175], [-5.952, -2.833, 19.201], [-3.496, 8.017, 19.134], [-2.582, 2.98, 19.194]]}, "structure_relaxed_in_r2scan": {"lattice_angstrom": [[-1.923, 9.993, 0.0], [-7.693, -6.662, 0.0], [-1.52, -7.022, 37.097]], "species": ["O", "O", "O", "O", "O", "O", "O", "O", "Ru", "Ru", "Ru", "Ru", "Ru", "Ru", "Ru", "Ru", "O", "O", "O", "O", "O", "O", "O", "O", "O", "O", "O", "O", "O", "O", "O", "O", "Si", "Si", "Si", "Si", "Si", "Si", "Si", "O", "O", "Si", "Si", "Si", "Si", "Si", "Si", "Si", "Si", "Si", "Si", "Si", "Si", "Si", "Si", "Si", "Si", "Si", "Si", "Si", "Si", "Si", "Si", "Si", "Si", "Si", "Si", "Si", "Si", "Si", "Si", "Si", "Si", "Si", "Si", "Si", "Si", "Si", "Si", "Si", "Si", "Si", "Si", "Si", "Si", "Si", "Si", "Si", "Si", "Si", "Si", "Si", "Si", "Si", "Si", "Si", "Si", "Si", "Si", "Si", "Si", "Si", "Si", "Si", "Si", "Si", "Si", "Si", "Si", "Si", "Si", "Si", "Si", "Si", "Si", "Si", "Si", "Si", "Si", "Si", "Si", "Si", "Si", "Si", "Si", "Si", "Si", "Si", "Si", "Si", "Si", "Si", "Si", "Si", "Si", "Si", "Si", "Si", "Si", "O", "O", "Si", "Si", "Si", "Si", "Si", "O", "O", "O", "Si", "O", "O", "Si", "O", "O", "O", "O", "O", "O", "O", "O", "O", "O", "O", "Ru", "Ru", "Ru", "Ru", "Ru", "Ru", "Ru", "Ru", "O", "O", "O", "O", "O", "O", "O", "O", "O", "O", "O", "O", "O", "O", "O", "O", "Ru", "Ru", "Ru", "Ru", "Ru", "Ru", "Ru", "Ru", "O", "O", "O", "O", "O", "O", "O", "O", "O", "O", "O", "O", "O", "O", "O", "O", "Ru", "Ru", "Ru", "Ru", "Ru", "Ru", "Ru", "Ru", "O", "O", "O", "O", "O", "O", "O", "O"], "cartesian_positions_angstrom": [[-5.824, 2.507, -17.02], [-1.469, 3.39, -17.055], [-6.812, 4.925, -17.008], [-2.507, 5.749, -17.001], [-1.469, 0.799, -16.994], [-5.788, -0.07, -16.99], [-2.465, 8.326, -16.964], [-4.817, -2.448, -16.962], [-1.0, 5.011, -16.209], [-5.956, -3.727, -16.173], [-2.547, 2.156, -16.168], [-5.36, 4.133, -16.147], [-3.599, 7.076, -16.137], [-6.879, 1.231, -16.141], [-9.628, 3.313, -16.13], [-4.292, -0.779, -16.116], [-7.121, -2.376, -15.227], [-3.632, 0.853, -15.144], [-7.122, -4.987, -15.152], [-2.756, -1.522, -15.07], [-3.986, 3.227, -15.075], [-8.084, 2.528, -15.081], [-8.064, -0.016, -15.082], [-4.826, 5.823, -15.024], [-2.051, 4.897, -14.504], [-5.104, -0.766, -14.301], [-2.737, 7.467, -14.246], [-1.846, 2.381, -14.22], [-5.921, 1.668, -14.138], [-5.228, -3.384, -14.106], [-6.395, 4.146, -14.064], [-0.791, 0.023, -14.083], [-4.249, 1.942, -14.074], [-6.085, -1.95, -14.057], [-1.585, 6.33, -14.053], [-0.475, 1.681, -13.881], [-1.771, -1.254, -13.801], [-5.847, 5.677, -13.768], [-7.154, 2.706, -13.763], [-6.729, -1.682, -12.615], [-1.334, 6.422, -12.49], [-3.886, 2.19, -11.677], [-7.685, -4.501, -11.553], [-2.009, -1.154, -11.441], [-7.686, 2.299, -11.433], [-5.677, 5.607, -11.396], [-5.993, -1.243, -11.182], [-1.8, 5.695, -11.089], [-1.928, 3.322, -10.816], [-3.961, -0.022, -10.777], [-5.721, 3.354, -10.682], [-0.058, -0.01, -10.672], [-5.764, -3.47, -10.542], [-3.835, 6.69, -10.514], [-7.623, 0.148, -10.298], [-1.935, 3.324, -8.381], [-3.862, -0.009, -8.355], [-1.938, 9.987, -8.293], [-5.741, 3.342, -8.296], [-5.776, -3.396, -8.205], [-3.86, 6.674, -8.185], [-7.644, 0.057, -8.026], [-1.939, 1.114, -7.508], [-3.825, 4.433, -7.477], [-7.707, -2.245, -7.479], [-3.87, -2.209, -7.466], [-7.69, 4.389, -7.458], [-5.694, 1.148, -7.429], [-1.938, 7.797, -7.428], [-7.693, -2.221, -5.104], [-1.923, 7.773, -5.104], [-5.77, 1.11, -5.104], [-7.693, 4.442, -5.104], [-1.923, 1.11, -5.104], [-3.846, 4.442, -5.104], [-3.846, -2.221, -5.104], [-5.77, -1.11, -4.318], [-7.693, 2.221, -4.318], [-3.846, 2.221, -4.318], [-5.77, 5.552, -4.318], [-7.693, -4.442, -4.318], [-1.923, 5.552, -4.318], [-1.923, -1.11, -4.318], [-5.77, -1.11, -1.963], [-7.693, 2.221, -1.963], [-3.846, 2.221, -1.963], [-5.77, 5.552, -1.963], [-7.693, -4.442, -1.963], [-1.923, 5.552, -1.963], [-1.923, -1.11, -1.963], [-3.846, 0.0, -1.178], [-5.77, 3.331, -1.178], [-1.923, 3.331, -1.178], [-3.846, 6.662, -1.178], [-5.77, -3.331, -1.178], [-7.693, 0.0, -1.178], [-1.923, 9.993, -1.178], [-3.846, 0.0, 1.178], [-5.77, 3.331, 1.178], [-1.923, 3.331, 1.178], [-3.846, 6.662, 1.178], [-5.77, -3.331, 1.178], [-7.693, 0.0, 1.178], [-1.923, 9.993, 1.178], [-1.923, 1.11, 1.963], [-3.846, 4.442, 1.963], [-7.693, -2.221, 1.963], [-1.923, 7.773, 1.963], [-3.846, -2.221, 1.963], [-5.77, 1.11, 1.963], [-7.693, 4.442, 1.963], [-1.923, 1.11, 4.318], [-3.846, 4.442, 4.318], [-7.693, -2.221, 4.318], [-1.923, 7.773, 4.318], [-3.846, -2.221, 4.318], [-5.77, 1.11, 4.318], [-7.693, 4.442, 4.318], [-7.693, -4.442, 5.104], [-1.923, 5.552, 5.104], [-5.77, -1.11, 5.104], [-7.693, 2.221, 5.104], [-1.923, -1.11, 5.104], [-3.846, 2.221, 5.104], [-5.77, 5.552, 5.104], [-7.683, -4.59, 7.406], [-1.954, -1.201, 7.468], [-1.947, 5.682, 7.44], [-5.815, 5.523, 7.453], [-3.768, 2.293, 7.463], [-5.84, -1.144, 7.507], [-7.657, 2.204, 7.505], [-3.864, 0.03, 8.076], [-1.732, 3.457, 8.052], [-5.838, -3.43, 8.243], [-5.712, 3.341, 8.279], [-3.947, 6.579, 8.341], [-1.956, 9.853, 8.344], [-7.702, 0.044, 8.413], [-1.008, 3.91, 9.474], [-3.878, 0.254, 9.683], [-6.056, -3.913, 10.539], [-6.009, 3.494, 10.626], [-0.541, -0.494, 10.694], [-3.733, 6.509, 10.743], [-7.292, 0.527, 10.777], [-6.934, 2.185, 10.962], [-7.029, 4.779, 10.934], [-3.266, 8.099, 11.025], [-1.166, 3.552, 11.026], [-2.506, 5.58, 11.112], [-1.763, 0.547, 11.115], [-3.395, 0.343, 11.181], [-2.58, 2.923, 11.249], [-6.014, -0.244, 11.254], [-5.631, -2.701, 11.447], [-7.589, -4.276, 11.207], [-5.009, 3.781, 11.878], [-4.862, 6.445, 11.95], [-9.196, 3.13, 11.976], [-8.377, 0.59, 12.019], [-3.742, -0.979, 12.065], [-4.148, 1.387, 12.157], [-8.286, -2.11, 12.17], [-3.476, 3.035, 13.02], [-6.086, 5.161, 12.987], [-0.826, 1.032, 13.033], [-1.768, 5.918, 13.015], [-7.721, 2.241, 13.023], [-6.72, -2.85, 13.116], [-2.334, -1.91, 13.056], [-5.225, 0.029, 13.107], [-2.908, 4.681, 13.836], [-7.19, 3.892, 13.846], [-1.984, 2.298, 13.896], [-2.804, 7.272, 13.88], [-5.202, -3.542, 13.909], [-6.303, 1.388, 13.92], [-1.843, -0.276, 13.939], [-6.262, -1.236, 13.964], [-4.342, 0.392, 14.842], [-5.257, 5.439, 14.752], [-8.637, -0.43, 14.803], [-7.685, -5.357, 14.8], [-4.341, 3.032, 14.799], [-3.246, -1.963, 14.79], [-8.591, 2.228, 14.781], [-7.663, -2.842, 14.854], [-5.452, 1.755, 15.684], [-4.424, -3.212, 15.657], [-2.022, 7.601, 15.652], [-1.148, 2.595, 15.686], [-8.061, 3.893, 15.638], [-7.133, -1.184, 15.714], [-2.768, -0.305, 15.689], [-3.751, 4.688, 15.637], [-6.548, 3.129, 16.518], [-5.567, -1.889, 16.526], [-1.214, -1.028, 16.512], [-2.238, 3.95, 16.522], [-6.586, 0.501, 16.548], [-5.602, -4.449, 16.509], [-3.196, 6.361, 16.485], [-2.278, 1.345, 16.558], [-4.635, 2.056, 17.478], [-3.667, -2.926, 17.468], [-8.939, 1.246, 17.466], [-8.024, -3.779, 17.474], [-4.589, 4.676, 17.44], [-3.629, -0.359, 17.481], [-8.898, 3.851, 17.442], [-7.974, -1.171, 17.501], [-5.73, 3.433, 18.317], [-4.803, -1.593, 18.328], [-2.346, 9.258, 18.311], [-1.442, 4.237, 18.329], [-6.462, -4.49, 18.31], [-7.426, 0.51, 18.345], [-3.116, 1.306, 18.355], [-4.04, 6.349, 18.283], [-6.83, 4.789, 19.168], [-5.911, -0.25, 19.196], [-1.557, 0.579, 19.207], [-2.512, 5.61, 19.168], [-6.867, 2.176, 19.188], [-5.968, -2.839, 19.213], [-3.511, 8.009, 19.145], [-2.594, 2.974, 19.203]]}}, {"contact_face": "(101)", "contact_strains_percent": [-1.6, -6.7], "area_angstrom2": 89.7, "formula": "O84Ru32Si112", "electron_barrier_eV": 0.25, "hole_barrier_eV": 0.87, "interface_energy_J_per_m2": -5.25, "k_mesh": [4, 4, 1], "largest_force_eV_per_angstrom": 0.064, "relaxation_settled": true, "thickest_mixed_layer_angstrom": 2.6, "contact_atoms": 116, "contact_atoms_over_3.6_angstrom_from_the_semiconductors": 50, "structure_from_the_learned_potential": {"lattice_angstrom": [[-1.923, 9.993, 0.0], [-7.693, -6.662, 0.0], [4.025, -0.899, 36.834]], "species": ["O", "O", "O", "O", "O", "O", "O", "O", "Ru", "Ru", "Ru", "Ru", "Ru", "Ru", "Ru", "Ru", "O", "O", "O", "O", "O", "O", "O", "O", "O", "O", "O", "O", "O", "Si", "O", "O", "O", "Si", "Si", "Si", "Si", "Si", "Si", "O", "Si", "O", "Si", "Si", "Si", "Si", "Si", "Si", "Si", "Si", "Si", "Si", "Si", "Si", "Si", "Si", "Si", "Si", "Si", "Si", "Si", "Si", "Si", "Si", "Si", "Si", "Si", "Si", "Si", "Si", "Si", "Si", "Si", "Si", "Si", "Si", "Si", "Si", "Si", "Si", "Si", "Si", "Si", "Si", "Si", "Si", "Si", "Si", "Si", "Si", "Si", "Si", "Si", "Si", "Si", "Si", "Si", "Si", "Si", "Si", "Si", "Si", "Si", "Si", "Si", "Si", "Si", "Si", "Si", "Si", "Si", "Si", "Si", "Si", "Si", "Si", "Si", "Si", "Si", "Si", "Si", "Si", "Si", "Si", "Si", "Si", "Si", "Si", "Si", "Si", "Si", "Si", "Si", "Si", "Si", "O", "Si", "Si", "O", "Si", "Si", "Si", "Si", "Si", "Si", "Si", "Si", "O", "O", "O", "Si", "O", "O", "O", "O", "O", "O", "O", "O", "O", "O", "O", "O", "O", "Ru", "Ru", "Ru", "Ru", "Ru", "Ru", "Ru", "Ru", "O", "O", "O", "O", "O", "O", "O", "O", "O", "O", "O", "O", "O", "O", "O", "O", "Ru", "Ru", "Ru", "Ru", "Ru", "Ru", "Ru", "Ru", "O", "O", "O", "O", "O", "O", "O", "O", "O", "O", "O", "O", "O", "O", "O", "O", "Ru", "Ru", "Ru", "Ru", "Ru", "Ru", "Ru", "Ru", "O", "O", "O", "O", "O", "O", "O", "O"], "cartesian_positions_angstrom": [[-6.878, -2.676, -16.918], [-3.22, 0.318, -16.936], [-7.964, 1.915, -16.916], [-1.793, 4.412, -16.904], [-5.468, 1.646, -16.889], [-0.6, -0.1, -16.908], [-6.547, 6.055, -16.912], [-3.99, 5.752, -16.911], [-4.934, 0.034, -16.125], [-5.174, 7.034, -16.139], [-1.964, 8.278, -16.112], [-1.78, 1.195, -16.09], [-8.038, -1.407, -16.063], [-3.489, 4.14, -16.064], [-6.285, -4.256, -16.05], [-6.614, 2.885, -16.028], [-3.774, 8.119, -15.253], [-4.347, -1.604, -15.251], [-8.039, -4.536, -15.069], [-2.967, 2.512, -15.061], [-6.538, -0.701, -15.013], [-1.541, 6.59, -14.983], [-5.206, 3.812, -14.943], [-7.711, 4.179, -14.727], [-6.998, 1.826, -14.386], [-5.562, 6.4, -14.297], [-4.714, 0.653, -14.183], [-6.188, -3.17, -14.128], [-1.871, 9.161, -14.093], [-5.496, -1.621, -14.091], [-3.376, 4.97, -14.046], [-8.546, -2.241, -14.026], [-2.134, 0.554, -14.007], [-1.57, -0.955, -13.982], [-3.492, 1.572, -13.823], [-5.054, 5.004, -13.807], [-7.982, 2.884, -13.744], [-7.728, -3.648, -13.755], [-1.928, 5.648, -13.709], [-2.026, -1.662, -12.644], [-5.349, -1.316, -11.757], [-6.767, -0.521, -11.572], [-3.728, 2.176, -11.515], [-5.652, 5.331, -11.488], [-7.73, -4.302, -11.475], [-7.75, 2.515, -11.422], [-2.026, 5.732, -11.357], [-1.89, -1.219, -11.049], [-5.639, -3.445, -10.758], [-7.879, 0.273, -10.683], [-1.925, 3.457, -10.646], [-5.672, 3.213, -10.605], [-3.775, 0.011, -10.591], [-0.032, 0.156, -10.561], [-3.945, 6.564, -10.407], [-5.732, -3.342, -8.351], [-7.688, 0.04, -8.304], [-1.91, 3.356, -8.276], [-5.744, 3.293, -8.251], [-3.863, -0.004, -8.239], [-7.701, -6.61, -8.217], [-3.852, 6.61, -8.11], [-7.659, -2.207, -7.516], [-7.664, 4.453, -7.474], [-1.917, 7.789, -7.465], [-1.942, 1.138, -7.46], [-3.856, -2.228, -7.453], [-5.776, 1.098, -7.446], [-3.837, 4.393, -7.423], [-7.693, -2.221, -5.104], [-1.923, 7.773, -5.104], [-5.77, 1.11, -5.104], [-7.693, 4.442, -5.104], [-1.923, 1.11, -5.104], [-3.846, 4.442, -5.104], [-3.846, -2.221, -5.104], [-5.77, -1.11, -4.318], [-7.693, 2.221, -4.318], [-3.846, 2.221, -4.318], [-5.77, 5.552, -4.318], [-7.693, -4.442, -4.318], [-1.923, 5.552, -4.318], [-1.923, -1.11, -4.318], [-5.77, -1.11, -1.963], [-7.693, 2.221, -1.963], [-3.846, 2.221, -1.963], [-5.77, 5.552, -1.963], [-7.693, -4.442, -1.963], [-1.923, 5.552, -1.963], [-1.923, -1.11, -1.963], [-3.846, 0.0, -1.178], [-5.77, 3.331, -1.178], [-1.923, 3.331, -1.178], [-3.846, 6.662, -1.178], [-5.77, -3.331, -1.178], [-7.693, 0.0, -1.178], [-1.923, 9.993, -1.178], [-3.846, 0.0, 1.178], [-5.77, 3.331, 1.178], [-1.923, 3.331, 1.178], [-3.846, 6.662, 1.178], [-5.77, -3.331, 1.178], [-7.693, 0.0, 1.178], [-1.923, 9.993, 1.178], [-1.923, 1.11, 1.963], [-3.846, 4.442, 1.963], [-7.693, -2.221, 1.963], [-1.923, 7.773, 1.963], [-3.846, -2.221, 1.963], [-5.77, 1.11, 1.963], [-7.693, 4.442, 1.963], [-1.923, 1.11, 4.318], [-3.846, 4.442, 4.318], [-7.693, -2.221, 4.318], [-1.923, 7.773, 4.318], [-3.846, -2.221, 4.318], [-5.77, 1.11, 4.318], [-7.693, 4.442, 4.318], [-7.693, -4.442, 5.104], [-1.923, 5.552, 5.104], [-5.77, -1.11, 5.104], [-7.693, 2.221, 5.104], [-1.923, -1.11, 5.104], [-3.846, 2.221, 5.104], [-5.77, 5.552, 5.104], [-1.724, 5.509, 7.388], [-5.6, -1.238, 7.424], [-3.792, 2.332, 7.436], [-5.839, 5.463, 7.464], [-2.109, -0.95, 7.49], [-7.511, 1.952, 7.482], [-7.786, -4.371, 7.526], [-5.735, 3.231, 8.212], [-7.477, -0.286, 8.205], [-3.938, 0.183, 8.249], [-2.75, 6.41, 8.281], [-5.77, -3.428, 8.285], [-1.972, 3.477, 8.346], [-8.683, 2.617, 8.395], [-4.283, 6.934, 8.44], [-0.396, 0.206, 8.585], [-5.806, 3.386, 10.536], [-7.456, -0.538, 10.534], [-4.274, 0.045, 10.556], [-5.784, -3.991, 10.571], [-2.657, 4.031, 10.611], [-4.344, 7.502, 10.685], [-4.348, 4.066, 10.827], [-6.882, 4.607, 10.855], [-5.89, -0.095, 10.872], [-0.306, 0.627, 10.896], [-3.724, -1.446, 10.916], [-7.322, -4.482, 10.937], [-3.046, 8.34, 10.984], [-2.162, 2.613, 11.061], [-8.455, 0.513, 11.158], [-7.721, -1.824, 11.534], [-2.531, 5.202, 11.767], [-6.215, 2.447, 11.799], [-8.894, 3.042, 11.827], [-4.003, 1.019, 11.818], [-5.486, -3.086, 11.873], [-4.807, 6.52, 11.908], [-1.488, 0.612, 12.023], [-8.809, -0.522, 12.824], [-7.243, -3.388, 12.849], [-4.256, 4.883, 12.874], [-2.598, 1.97, 12.888], [-5.75, 0.757, 12.865], [-7.4, 3.771, 12.877], [-4.06, -2.148, 12.916], [-2.813, 8.98, 12.923], [-3.759, 3.258, 13.691], [-1.216, 2.93, 13.702], [-5.212, -0.85, 13.703], [-2.261, 7.378, 13.691], [-7.437, 0.442, 13.691], [-5.95, 4.61, 13.714], [-2.602, -1.293, 13.74], [-6.638, -4.959, 13.726], [-3.012, 1.214, 14.658], [-4.455, -2.907, 14.662], [-1.563, 5.382, 14.612], [-7.814, 2.959, 14.606], [-0.757, -0.14, 14.678], [-4.13, 5.712, 14.636], [-7.058, -2.554, 14.609], [-5.598, 1.579, 14.622], [-5.648, -1.612, 15.488], [-7.078, -5.764, 15.498], [-4.19, 2.517, 15.493], [-2.723, 6.672, 15.482], [-2.494, -0.404, 15.516], [-5.856, 5.45, 15.5], [-1.073, 3.786, 15.492], [-7.322, 1.314, 15.467], [-4.228, -0.685, 16.357], [-5.667, -4.811, 16.341], [-2.791, 3.487, 16.343], [-9.042, 1.024, 16.323], [-3.919, 7.958, 16.349], [-5.36, 3.818, 16.346], [-0.566, 2.169, 16.35], [-6.821, -0.315, 16.333], [-4.594, 1.774, 17.29], [-6.05, -2.362, 17.28], [-3.156, 5.954, 17.28], [-9.412, 3.5, 17.287], [-2.363, 0.438, 17.303], [-5.744, 6.265, 17.302], [-0.933, 4.626, 17.28], [-7.184, 2.14, 17.27], [-7.226, -1.062, 18.124], [-0.992, 1.454, 18.151], [-5.772, 3.075, 18.14], [-4.337, 7.224, 18.14], [-4.081, 0.144, 18.15], [-5.557, -3.99, 18.144], [-2.657, 4.327, 18.13], [-8.918, 1.866, 18.111], [-5.81, -0.116, 18.986], [-7.28, -4.257, 19.008], [-4.364, 4.01, 19.018], [-2.962, 8.263, 18.955], [-3.597, -1.498, 19.032], [-6.961, 4.365, 18.983], [-2.149, 2.744, 19.017], [-8.423, 0.23, 18.942]]}, "structure_relaxed_in_r2scan": {"lattice_angstrom": [[-1.923, 9.993, 0.0], [-7.693, -6.662, 0.0], [4.017, -0.885, 36.845]], "species": ["O", "O", "O", "O", "O", "O", "O", "O", "Ru", "Ru", "Ru", "Ru", "Ru", "Ru", "Ru", "Ru", "O", "O", "O", "O", "O", "O", "O", "O", "O", "O", "O", "O", "O", "Si", "O", "O", "O", "Si", "Si", "Si", "Si", "Si", "Si", "O", "Si", "O", "Si", "Si", "Si", "Si", "Si", "Si", "Si", "Si", "Si", "Si", "Si", "Si", "Si", "Si", "Si", "Si", "Si", "Si", "Si", "Si", "Si", "Si", "Si", "Si", "Si", "Si", "Si", "Si", "Si", "Si", "Si", "Si", "Si", "Si", "Si", "Si", "Si", "Si", "Si", "Si", "Si", "Si", "Si", "Si", "Si", "Si", "Si", "Si", "Si", "Si", "Si", "Si", "Si", "Si", "Si", "Si", "Si", "Si", "Si", "Si", "Si", "Si", "Si", "Si", "Si", "Si", "Si", "Si", "Si", "Si", "Si", "Si", "Si", "Si", "Si", "Si", "Si", "Si", "Si", "Si", "Si", "Si", "Si", "Si", "Si", "Si", "Si", "Si", "Si", "Si", "Si", "Si", "Si", "O", "Si", "Si", "O", "Si", "Si", "Si", "Si", "Si", "Si", "Si", "Si", "O", "O", "O", "Si", "O", "O", "O", "O", "O", "O", "O", "O", "O", "O", "O", "O", "O", "Ru", "Ru", "Ru", "Ru", "Ru", "Ru", "Ru", "Ru", "O", "O", "O", "O", "O", "O", "O", "O", "O", "O", "O", "O", "O", "O", "O", "O", "Ru", "Ru", "Ru", "Ru", "Ru", "Ru", "Ru", "Ru", "O", "O", "O", "O", "O", "O", "O", "O", "O", "O", "O", "O", "O", "O", "O", "O", "Ru", "Ru", "Ru", "Ru", "Ru", "Ru", "Ru", "Ru", "O", "O", "O", "O", "O", "O", "O", "O"], "cartesian_positions_angstrom": [[-6.86, -2.676, -16.921], [-3.212, 0.3, -16.948], [-7.946, 1.88, -16.911], [-1.778, 4.399, -16.914], [-5.438, 1.628, -16.916], [-0.584, -0.114, -16.914], [-6.539, 6.042, -16.905], [-3.976, 5.755, -16.924], [-4.927, 0.039, -16.116], [-5.172, 7.02, -16.127], [-1.95, 8.277, -16.097], [-1.779, 1.166, -16.085], [-8.034, -1.428, -16.055], [-3.477, 4.155, -16.063], [-6.285, -4.247, -16.044], [-6.598, 2.826, -16.024], [-3.757, 8.094, -15.251], [-4.33, -1.6, -15.229], [-8.042, -4.552, -15.063], [-2.955, 2.508, -15.071], [-6.533, -0.733, -14.984], [-1.532, 6.578, -14.969], [-5.208, 3.808, -14.952], [-7.728, 4.15, -14.764], [-7.031, 1.805, -14.366], [-5.6, 6.387, -14.28], [-4.739, 0.694, -14.17], [-6.209, -3.193, -14.116], [-1.894, 9.155, -14.049], [-5.493, -1.664, -14.084], [-3.392, 4.989, -14.037], [-8.566, -2.256, -13.99], [-2.159, 0.536, -14.0], [-1.592, -0.972, -13.974], [-3.492, 1.586, -13.825], [-5.068, 4.991, -13.808], [-8.005, 2.888, -13.744], [-7.753, -3.665, -13.74], [-1.936, 5.646, -13.696], [-2.056, -1.684, -12.639], [-5.356, -1.297, -11.753], [-6.78, -0.508, -11.6], [-3.726, 2.202, -11.515], [-5.66, 5.338, -11.481], [-7.745, -4.298, -11.449], [-7.744, 2.528, -11.411], [-2.026, 5.756, -11.34], [-1.899, -1.216, -11.052], [-5.643, -3.427, -10.757], [-7.871, 0.287, -10.685], [-1.934, 3.481, -10.636], [-5.671, 3.226, -10.595], [-3.774, 0.025, -10.597], [-0.044, 0.152, -10.561], [-3.957, 6.567, -10.401], [-5.738, -3.345, -8.352], [-7.682, 0.041, -8.314], [-1.918, 3.361, -8.271], [-5.748, 3.293, -8.244], [-3.866, -0.003, -8.244], [-7.713, -6.611, -8.216], [-3.854, 6.612, -8.107], [-7.664, -2.205, -7.516], [-7.673, 4.451, -7.475], [-1.914, 7.789, -7.471], [-1.947, 1.138, -7.46], [-3.861, -2.228, -7.456], [-5.776, 1.098, -7.443], [-3.842, 4.396, -7.42], [-7.693, -2.221, -5.104], [-1.923, 7.773, -5.104], [-5.77, 1.11, -5.104], [-7.693, 4.442, -5.104], [-1.923, 1.11, -5.104], [-3.846, 4.442, -5.104], [-3.846, -2.221, -5.104], [-5.77, -1.11, -4.318], [-7.693, 2.221, -4.318], [-3.846, 2.221, -4.318], [-5.77, 5.552, -4.318], [-7.693, -4.442, -4.318], [-1.923, 5.552, -4.318], [-1.923, -1.11, -4.318], [-5.77, -1.11, -1.963], [-7.693, 2.221, -1.963], [-3.846, 2.221, -1.963], [-5.77, 5.552, -1.963], [-7.693, -4.442, -1.963], [-1.923, 5.552, -1.963], [-1.923, -1.11, -1.963], [-3.846, 0.0, -1.178], [-5.77, 3.331, -1.178], [-1.923, 3.331, -1.178], [-3.846, 6.662, -1.178], [-5.77, -3.331, -1.178], [-7.693, 0.0, -1.178], [-1.923, 9.993, -1.178], [-3.846, 0.0, 1.178], [-5.77, 3.331, 1.178], [-1.923, 3.331, 1.178], [-3.846, 6.662, 1.178], [-5.77, -3.331, 1.178], [-7.693, 0.0, 1.178], [-1.923, 9.993, 1.178], [-1.923, 1.11, 1.963], [-3.846, 4.442, 1.963], [-7.693, -2.221, 1.963], [-1.923, 7.773, 1.963], [-3.846, -2.221, 1.963], [-5.77, 1.11, 1.963], [-7.693, 4.442, 1.963], [-1.923, 1.11, 4.318], [-3.846, 4.442, 4.318], [-7.693, -2.221, 4.318], [-1.923, 7.773, 4.318], [-3.846, -2.221, 4.318], [-5.77, 1.11, 4.318], [-7.693, 4.442, 4.318], [-7.693, -4.442, 5.104], [-1.923, 5.552, 5.104], [-5.77, -1.11, 5.104], [-7.693, 2.221, 5.104], [-1.923, -1.11, 5.104], [-3.846, 2.221, 5.104], [-5.77, 5.552, 5.104], [-1.718, 5.496, 7.377], [-5.586, -1.229, 7.423], [-3.771, 2.333, 7.428], [-5.818, 5.451, 7.457], [-2.094, -0.965, 7.481], [-7.504, 1.941, 7.475], [-7.768, -4.395, 7.527], [-5.726, 3.216, 8.192], [-7.477, -0.299, 8.191], [-3.917, 0.19, 8.236], [-2.717, 6.42, 8.275], [-5.749, -3.421, 8.268], [-1.959, 3.473, 8.343], [-8.651, 2.586, 8.434], [-4.26, 6.912, 8.431], [-0.37, 0.175, 8.573], [-5.792, 3.374, 10.526], [-7.434, -0.552, 10.527], [-4.251, 0.042, 10.551], [-5.761, -3.991, 10.56], [-2.645, 4.041, 10.616], [-4.34, 7.472, 10.686], [-4.334, 4.05, 10.822], [-6.863, 4.604, 10.82], [-5.869, -0.109, 10.844], [-0.302, 0.645, 10.884], [-3.692, -1.444, 10.912], [-7.304, -4.477, 10.918], [-3.026, 8.288, 10.978], [-2.136, 2.622, 11.05], [-8.426, 0.523, 11.133], [-7.71, -1.808, 11.558], [-2.527, 5.193, 11.793], [-6.216, 2.448, 11.793], [-8.898, 3.054, 11.806], [-4.009, 1.022, 11.82], [-5.484, -3.09, 11.874], [-4.811, 6.518, 11.926], [-1.497, 0.601, 11.998], [-8.819, -0.47, 12.818], [-7.248, -3.406, 12.841], [-4.266, 4.861, 12.873], [-2.594, 1.972, 12.876], [-5.767, 0.742, 12.849], [-7.403, 3.783, 12.866], [-4.061, -2.131, 12.91], [-2.822, 8.965, 12.915], [-3.771, 3.246, 13.696], [-1.226, 2.936, 13.7], [-5.239, -0.852, 13.706], [-2.293, 7.386, 13.715], [-7.461, 0.478, 13.687], [-5.966, 4.619, 13.724], [-2.614, -1.284, 13.752], [-6.659, -4.967, 13.724], [-3.022, 1.214, 14.658], [-4.471, -2.904, 14.659], [-1.573, 5.394, 14.611], [-7.819, 2.974, 14.603], [-0.772, -0.133, 14.67], [-4.14, 5.705, 14.642], [-7.072, -2.553, 14.606], [-5.609, 1.581, 14.615], [-5.662, -1.607, 15.486], [-7.089, -5.752, 15.488], [-4.195, 2.513, 15.496], [-2.733, 6.673, 15.496], [-2.503, -0.407, 15.52], [-5.866, 5.452, 15.503], [-1.086, 3.79, 15.484], [-7.334, 1.327, 15.465], [-4.241, -0.684, 16.356], [-5.679, -4.802, 16.34], [-2.804, 3.496, 16.345], [-9.055, 1.04, 16.321], [-3.937, 7.958, 16.359], [-5.37, 3.822, 16.347], [-0.583, 2.171, 16.343], [-6.834, -0.306, 16.325], [-4.592, 1.77, 17.303], [-6.051, -2.365, 17.291], [-3.142, 5.959, 17.303], [-9.403, 3.503, 17.287], [-2.36, 0.433, 17.313], [-5.74, 6.262, 17.314], [-0.932, 4.626, 17.286], [-7.181, 2.144, 17.28], [-7.227, -1.057, 18.128], [-0.987, 1.457, 18.148], [-5.768, 3.07, 18.153], [-4.332, 7.22, 18.159], [-4.077, 0.14, 18.161], [-5.553, -3.989, 18.153], [-2.656, 4.327, 18.148], [-8.918, 1.874, 18.117], [-5.808, -0.11, 18.998], [-7.276, -4.246, 19.015], [-4.36, 4.011, 19.031], [-2.957, 8.266, 18.97], [-3.602, -1.506, 19.045], [-6.958, 4.364, 18.998], [-2.141, 2.74, 19.033], [-8.422, 0.23, 18.95]]}}], "notes_on_the_results": {"notes": ["in all of its cells the two crystals have mixed, so the interface isn't abrupt: the barrier there is that of the mixed layer found, and not of the contact's own crystal and face, and the interface energy includes the heat of that reaction, as far as this thin cell and short search let it go", "the search could add or remove atoms at the chemical potentials given, as if from a reservoir, and the interface energy includes what that gained; had the two crystals been their only source, with pure elements left over, the same cells would give −3.76 J/m², or less if those elements reacted in turn"]}, "run_times": ["structure search with the learned potential PET-MAD, 6 runs (153 to 268 atoms): 671 to 1,685 s each on 16 vCPUs (AMD EPYC, Intel Xeon).", "r²SCAN relaxation in our DFT code, 2 runs (228 atoms): 337 to 452 s each on 16 vCPUs (Intel Xeon).", "r²SCAN single point in our DFT code (228 atoms): 2,180 s on 16 vCPUs (Intel Xeon).", "r²SCAN single point in our DFT code (228 atoms): 325 s on 16 vCPUs (AMD EPYC)."]}